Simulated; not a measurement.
{"formula": "NpCo2Si2", "space_group": "I4/mmm", "property": "altermagnetism and spin splitting", "method": {"name": "r²SCAN", "program": "dft", "known_error": "Its classing of a given order agreed with a second analysis for all 137 antiferromagnets in our tests, so it is as sure as the calculated order and structure."}, "notes": ["In the calculated order, spins are opposed in all of the Np–Np pairs at 3.86 Å and in none at 5.46 Å. The real crystal's pattern can be another.", "The values leave out spin–orbit coupling.", "The remaining notes are on the crystal's structure and ground state.", "A partly filled 5f shell has several states in r²SCAN, and a calculation can end in one that is up to 0.1 eV per atom above the lowest, with another gap and another ranking of the magnetic orders. In our tests, r²SCAN's volumes for metals with moments on uranium, plutonium or americium ran from 6% too small to 15% too large.", "The moments on neptunium are the spins alone, without the orbital moment, which opposes the spin and is usually as large or larger. The real moments on neptunium, and their order, may be quite different, and in many such metals they vanish.", "DFT can miss strong correlation in the 5f bands of neptunium, so the real states at the Fermi level may be quite different.", "r²SCAN can give a metal moments that are too large, or that the real one lacks, and can choose the wrong order."], "structure": {"cell": {"a": 3.863, "c": 9.874}, "sites": [["Np", "2a", 0, 0, 0], ["Co", "4d", 0, 0.5, 0.25], ["Si", "4e", 0, 0, 0.3701]], "relaxed_in": "r²SCAN", "starting_structure": "a calculated one from the Materials Project"}, "values": {"is_altermagnet": false, "largest_spin_moment_within_a_sphere_μB": 3.5}, "ground_state": {"method": "r²SCAN", "program": "dft", "energy_above_hull_meV_per_atom": 0, "magnetic_order": "antiferromagnetic"}, "notes_on_the_results": {"notes": ["It isn't an altermagnet, since a translation takes one spin's atoms to the other's, which makes the two spins' bands the same at every k-point. None of the orders that were searched is one.", "The remaining notes are on the crystal's structure and ground state.", "Spin–orbit coupling takes the ground state's density of states at the Fermi level from 0.51 to 0.62 per eV per atom."]}}